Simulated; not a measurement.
{"formula": "EuCuScSeS2", "space_group": "Cmcm", "property": "effective masses", "method": {"name": "r²SCAN without spin–orbit coupling or phonons, as the bare bands' conductivity masses, averaged over each edge's carriers at 300 K", "program": "The DFT code and BoltzTraP2 26.3.1", "known_error": "We have no test on magnets or on bands as narrow as its holes', whose masses depend strongly on the functional, and whose real carriers often hop as small polarons."}, "notes": ["A carrier's mass is the harmonic mean over directions.", "The distance to the next band is the least at one k-point, among the states within 0.1 eV of the edge.", "A density-of-states mass is that of one band with both spins which would hold as many carriers.", "Spin–orbit coupling on its heavy atoms can change the masses markedly.", "The moments are held in their order, which a real crystal may have lost at 300 K. Another order, even of nearly the same energy, can halve or double a heavy mass.", "Values are capped at 50 mₑ. A heavier mass is only rough, and the interpolation's noise can make it far too light.", "r²SCAN puts europium's filled 4f states too high, so the holes here may be theirs where a real crystal's aren't.", "Coordinates of k are in the reciprocal axes of the conventional cell.", "The remaining notes are on the crystal's structure and ground state.", "r²SCAN can make the volume of a compound of divalent Eu 5% too small.", "r²SCAN puts europium's filled 4f states too high, so the real gap may be much wider than r²SCAN's.", "r²SCAN can choose the wrong magnetic order, or give one to a crystal that really has none."], "caution": "Some of these results are doubtful; see the notes after them.", "structure": {"cell": {"a": 3.843, "b": 12.97, "c": 10.007}, "sites": [["Eu", "4c", 0, 0.2352, 0.25], ["Cu", "4c", 0, 0.5278, 0.25], ["Sc", "4a", 0, 0, 0], ["Se", "4c", 0, 0.9145, 0.25], ["S", "8f", 0, 0.3703, 0.5641]], "relaxed_in": "r²SCAN", "starting_structure": "a calculated one from the Open Quantum Materials Database"}, "values": {"electron_mass_mₑ": 1.1, "electron_masses_by_direction_mₑ": {"along a": 0.57, "along c": 1.5, "along b": 2.6}, "electron_density_of_states_mass_mₑ": 1.4, "effective_density_of_conduction_states_at_300_K_per_cm3": 4.1e+19, "conduction_bottom_at": "near k = (0, 0.67, 0)", "distance_to_the_next_conduction_band_of_its_spin_eV": 0.13, "distance_to_the_conduction_bottom_of_the_other_spin_eV": 0.01, "hole_mass_mₑ": 30, "hole_masses_by_direction_mₑ": {"along a": 16, "along b": 45, "along c": "over 50"}, "hole_density_of_states_mass_mₑ": 13, "effective_density_of_valence_states_at_300_K_per_cm3": 1.2e+21, "valence_top_at": "zone-boundary point k = (0, 1, 0)", "distance_to_the_next_valence_band_of_its_spin_eV": 0.0, "distance_to_the_valence_top_of_the_other_spin_eV": 0.94}, "ground_state": {"method": "r²SCAN", "program": "dft", "energy_above_hull_meV_per_atom": 22, "magnetic_order": "ferromagnetic", "kind_of_order_is_decided_in_this_method": false}, "notes_on_the_results": {"notes": ["The valence band comes within 0.02 eV of its top at a point near k = (0, 0.67, 0) too.", "Holes, whose edge lies at the zone-boundary point k = (0, 1, 0): 16.3 mₑ along a, 44.8 along b and 62 along c, with a harmonic mean of 30.1. Their band comes within 0.02 eV of that edge at a point near k = (0, 0.67, 0), where the gap counts as direct. Their density-of-states mass, that of one band with both spins which would hold as many carriers as all their valleys do, is 13.3 mₑ. At the edge's own wavevector, the next band of its spin lies 0.05 eV lower. Among the states within 0.1 eV of the edge, that vertical distance falls to zero. The other spin's edge lies about 0.94 eV lower.", "HSE06 puts the conduction bottom at zone-boundary point k = (0, 1, 0), so the electrons' masses may differ from these.", "HSE06 puts the valence top at Γ, so the holes' masses may differ from these.", "The gap of these bands, 0.12 eV, is well under HSE06's, 1.25, so their edges may be other states than the real ones, or have other shapes.", "The remaining notes are on the crystal's structure and ground state.", "The magnetic order is undecided, since the lowest states are too close to rank with confidence."]}, "run_times": {"this_property": ["r²SCAN single point with band energies, 7 runs (12 atoms, 160 k-points, spin-polarised): from 16 s (bands at 50 k-points) to 35 s (bands at 10 k-points) on 16 vCPUs, summing to 3.1 min.", "BoltzTraP2, band interpolation and Boltzmann transport (12 atoms, 18 bands, 395 irreducible k-points): 17 s on 4 vCPUs (AMD EPYC).", "Together these used 51 vCPU-minutes."]}}